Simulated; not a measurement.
{"material": "amorphous C₉₅H₅ at 3.457 g/cm³", "nominal_atomic_percent": {"C": 95.0, "H": 5.0}, "how_its_cells_were_made": "Learned potentials (NEPs) cooled 6 melts of about 104 atoms (starting temperature 4000 K) at 35 to 560 K/ps, at the stated density. Of several coolings of each, the amorphous one of lowest energy was annealed by the learned potential PET-MAD. The amorphous ones were 6 from NEP89. VASP, in r²SCAN+rVV10 without spin, then relaxed each glass's atoms at 0 K. Springs hindered gas molecules from forming while it was hot. The density is an input. So fast a quench leaves far more dangling bonds than a real film has, and the composition may really crystallise or unmix.", "cell": "Number 6 of 6. One cell's values scatter about the glass's.", "atoms_in_the_cell": {"C": 100, "H": 6}, "structure": {"method": "A learned potential's quench, last relaxed in r²SCAN+rVV10 by our DFT code.", "cubic_cell_side_angstrom": 8.339, "positions_angstrom": {"C": [[5.55, 3.97, 2.96], [1.31, 3.72, 2.62], [5.68, 6.34, 8.29], [6.51, 3.39, 0.8], [3.36, 3.22, 0.85], [4.23, 4.55, 0.89], [7.35, 7.7, 4.69], [4.01, 4.06, 3.06], [4.91, 2.62, 7.39], [5.68, 4.41, 1.47], [3.86, 5.37, 6.91], [3.34, 6.62, 3.69], [4.18, 6.42, 5.87], [1.28, 5.92, 2.77], [1.72, 1.09, 2.66], [2.67, 3.41, 6.92], [1.43, 8.31, 4.75], [2.0, 2.54, 3.02], [6.29, 4.83, 4.14], [0.82, 0.38, 3.53], [6.23, 3.23, 7.71], [5.44, 7.1, 6.08], [4.52, 2.02, 5.08], [3.18, 7.55, 6.07], [4.59, 3.53, 5.35], [1.97, 6.0, 4.07], [7.29, 8.04, 8.3], [2.13, 3.61, 0.06], [3.32, 6.99, 0.13], [7.83, 7.42, 1.22], [1.2, 7.52, 7.51], [2.34, 5.63, 6.88], [5.44, 6.48, 2.49], [1.2, 6.84, 5.03], [8.29, 3.89, 2.31], [7.29, 1.31, 1.57], [7.9, 8.31, 3.47], [8.33, 4.99, 0.32], [6.49, 4.49, 6.78], [4.02, 2.03, 0.15], [0.65, 0.8, 5.63], [0.76, 1.35, 0.2], [6.24, 6.06, 6.9], [3.08, 0.4, 2.52], [3.19, 1.58, 5.3], [8.06, 6.41, 5.08], [5.02, 8.32, 1.19], [4.28, 5.78, 8.24], [3.01, 1.04, 7.75], [5.73, 7.92, 2.43], [5.58, 6.09, 3.97], [1.88, 4.43, 6.2], [7.11, 2.82, 5.06], [3.75, 4.41, 4.45], [4.07, 3.77, 6.71], [1.53, 5.03, 0.55], [3.49, 5.06, 2.05], [4.03, 1.58, 2.5], [3.67, 8.11, 7.33], [2.9, 0.22, 4.96], [6.83, 1.59, 6.07], [7.74, 5.16, 4.17], [7.67, 1.12, 0.14], [1.91, 6.89, 6.29], [4.23, 5.83, 4.53], [0.45, 4.05, 6.3], [1.4, 3.54, 4.08], [2.51, 2.01, 6.47], [6.13, 2.16, 1.6], [5.33, 1.46, 6.34], [7.16, 8.31, 2.24], [7.68, 0.3, 5.86], [3.9, 6.43, 2.34], [7.29, 2.19, 7.33], [4.83, 1.43, 1.25], [0.31, 2.75, 7.06], [0.82, 2.82, 0.14], [5.12, 8.31, 7.0], [1.68, 0.5, 8.11], [3.63, 7.63, 1.44], [5.91, 2.53, 3.0], [0.03, 3.77, 4.86], [1.11, 1.81, 6.3], [8.03, 3.67, 0.89], [5.0, 1.57, 3.7], [7.62, 5.97, 1.41], [2.27, 4.55, 4.73], [6.16, 5.79, 1.33], [1.98, 4.92, 1.97], [5.79, 7.86, 8.31], [7.96, 4.96, 7.11], [3.34, 2.85, 2.43], [8.21, 5.37, 2.72], [1.98, 6.27, 8.19], [5.92, 7.4, 4.68], [5.13, 0.04, 3.75], [8.04, 7.6, 7.13], [3.59, 8.06, 3.78], [7.67, 6.29, 6.56], [6.1, 3.94, 5.36]], "H": [[1.33, 1.13, 1.67], [7.67, 3.28, 2.92], [0.54, 7.67, 1.26], [1.35, 6.9, 2.33], [8.06, 1.83, 2.09], [6.89, 2.41, 4.0]]}}, "density": {"method": "It's an input.", "g_per_cm3": 3.46}, "pressure": {"method": "The static pressure at that density, in r²SCAN+rVV10 by our DFT code.", "known_error": "It was within 1.5 GPa of VASP's in 19 films. It depends on the quench, and isn't a prediction of a deposited film's stress.", "caution": "Some of these results are doubtful; see the notes after them.", "gpa": 33.2, "notes_on_the_results": {"caution": ["At this density the quenched network is strongly compressed, so the values below aren't those of a film that is free of stress."]}}, "thermal_conductivity": {"method": "Calculated by the harmonic theory of Allen and Feldman, in r²SCAN+rVV10 without spin, by our plane-wave PAW DFT code. That relaxed the cell's atoms again at its volume, to 0.003 eV/Å, and found its force constants by perturbation theory, at 500 eV and the k-point (¼, ¼, ¼). They were interpolated to 4×4×4 wavevectors. The long-ranged forces of the Born charges are left out in this cell, where the filled and empty levels at that k-point, which may be a defect's, lie within 0.5 eV, and the levels there are smeared by 0.05 eV. A mode's diffusivity sums its couplings to the others by the heat flux, and we gave that sum's delta function a Gaussian's standard deviation of 3.3 meV, which is four spacings of the lower half of the modes. The modes have Bose–Einstein statistics, and the structure is frozen at every temperature. Anharmonicity, the long free paths of sound waves, any electrons' heat and a film's interfaces are left out.", "known_error": "It failed its check, and can read far too low. For 17 films of silicon nitride, silicon and carbon at room temperature, it gave a median 0.7 of the measured value, and 0.4 to 1.0 for eight in ten. It told them apart no better than one constant does. Hydrogenated silicon came out at a third of the measured value, and a bulk diamond-like carbon at under a tenth. Three carbon films read 0.8 to 1.5 at room temperature, and 0.4 to 0.9 at 100 K.", "cautions": ["Some of these results are doubtful; see the notes after them."], "at_300_k_w_per_m_k": 2.8, "along_x_y_and_z_at_300_k_w_per_m_k": [2.97, 2.76, 2.68], "by_temperature_w_per_m_k": {"100 K": 0.496, "150 K": 1.06, "200 K": 1.68, "250 K": 2.27, "300 K": 2.8, "400 K": 3.64, "500 K": 4.22, "600 K": 4.61}, "notes_on_the_results": {"cautions": ["In this cell, halving or doubling the Gaussian changes the value at 300 K by 24%.", "In this cell, halving or doubling the Gaussian changes the value at 100 K by 63%."]}}, "run_times": ["r²SCAN+rVV10 relaxation, perturbation theory and Allen–Feldman sums in our DFT code (106 atoms): 263 s on 16 vCPUs (AMD EPYC)."]}